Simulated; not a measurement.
{"formula": "Mn2AgAu8", "space_group": "C2/m", "property": "magnetic ground state among collinear orders", "method": {"name": "r²SCAN", "program": "dft", "known_error": "On metals of V to Ni other than oxides and halides in our tests, it told rightly whether a magnet has a net moment or is an antiferromagnet in 82 of 96, made strong magnets' net moments 14% too large on average, and gave moments to 13 of 22 that have no magnetic order. Its competing phases and elements may have used any of our builds. Put on one zero, their energies agreed within 0.13 meV per atom in nine of ten, but about one magnetic run in fifty ended in another state."}, "notes": ["The moments are spins alone, and a site's is that within a sphere whose radius is about 0.4 of its atom's shortest bond.", "A label such as Au2 counts that element's sites, in the structure's order.", "The values with spin–orbit coupling rest on a further run, with no atom moved and the spins started along c. All the others leave it out.", "Plain r²SCAN's moments in the antiferromagnetic metals that we tested were about right where the measured ones are large, but 1 to 2 μB too high where those are about 2 μB or less. Plain r²SCAN also gives moments, small or large, to many metals that have no magnetic order."], "caution": "Some of these results are doubtful; see the notes after them.", "values": {"magnetic_order": "antiferromagnetic", "kind_of_order_is_decided_in_this_method": true, "net_moment_μB_per_formula_unit": 0.0, "site_moments_μB": {"Mn": [4.27, -4.27], "Au2": [0.04, -0.04]}, "with_spin_orbit": {"sizes_of_spin_moments_μB": {"Mn": 4.26}}, "without_it_on_the_same_k_points": {"sizes_of_spin_moments_μB": {"Mn": 4.27}}, "list_of_orders": [{"order": "the ground state's order (spins opposed in all of the Mn–Mn pairs at 3.09 Å, none at 4.90 Å and none at 6.26 Å)", "energy_meV_per_magnetic_atom": -17.6}, {"order": "spins opposed in all of the Mn–Mn pairs at 3.09 Å, all at 4.90 Å and all at 6.26 Å", "energy_meV_per_magnetic_atom": -10.4}, {"order": "spins opposed in all of the Mn–Mn pairs at 3.09 Å, none at 4.90 Å and all at 6.26 Å", "energy_meV_per_magnetic_atom": -9.6}, {"order": "parallel spins", "energy_meV_per_magnetic_atom": 0}]}, "structure": {"cell": {"a": 14.701, "b": 4.071, "c": 6.562, "beta": 106.36}, "sites": [["Mn", "4i", 0.2753, 0, 0.3541], ["Ag", "2a", 0, 0, 0], ["Au", "4i", 0.099, 0, 0.4603], ["Au", "4i", 0.1818, 0, 0.9133], ["Au", "4i", 0.3573, 0, 0.8], ["Au", "4i", 0.4544, 0, 0.2718]], "relaxed_in": "r²SCAN", "starting_structure": "a calculated one from the Alexandria database"}, "ground_state": {"method": "r²SCAN", "program": "dft", "energy_above_hull_meV_per_atom": 20}, "notes_on_the_results": {"notes": ["By their coarse meshes of k-points, the list's energies can be several meV off.", "Spins are opposed in all of the Mn–Mn pairs at 3.03 Å and in none at 4.07 Å.", "This is the lowest state found from 12 collinear starts. The list's distances and energies, per Mn, are from rougher runs with fewer k-points, on the structure relaxed from parallel spins. With the two compared states relaxed and with the full k-points, this state lies 16.4 meV per Mn below parallel spins. The list leaves out further states, from +1.9 up."]}}